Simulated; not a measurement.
{"title": "The binding of Ti–B pairs in Mo", "host": {"structure": "body-centred cubic", "space_group": "Im-3m (229)", "sites_in_the_supercell": 108, "its_shortest_side_Å": 13.4}, "method": "Plane-wave PAW DFT in VASP 6.6.1, at 0 K and with no zero-point energy, in one periodic supercell of the ideal crystal. The learned potential PET-MAD proposed starts, and r²SCAN relaxed them. PBEsol and RPBE are single points on those structures, scaled to each one's own volume, and might themselves prefer others. All three share r²SCAN's corrections for a denser k-mesh and for elastic images. Relaxations were at a fixed lattice, at 420 eV on a 2×2×2 Γ-centred mesh. The pairs' began shaken, and any symmetry that they nearly ended with was then made exact. The guests' values are from final single points at 500 eV, on a 3×3×3 Γ-centred mesh, with Gaussian smearing of 0.2 eV extrapolated to none. The denser mesh is 5×5×5 Γ-centred, with r²SCAN's density held, so VASP warns of its stress and forces, which aren't used. The potential relaxed 37 placings of the pair, and r²SCAN 5 of those: the nearest few, and the potential's lowest. So a lower form, or a bound one further apart, can have been missed. Of the forms that the potential's lowest led to, 1 lay over 0.12 eV above r²SCAN's lowest at the relaxations' settings, and went no further. Sites are compared without the correction for images, with a replaced atom going to the bulk. Alone, Ti was first relaxed without spin, and then given a starting moment in the final point. No lone moment over 0.15 μB lasted, and the pairs ran without spin. A run with spin began with a few cycles of PBEsol+U, which aren't meant to converge, so that its moments started full. No value has a U.", "definitions": "A binding energy is the total energy of the two lone guests' cells, less that of the pair's cell and the perfect one, so it's positive where they attract. It's corrected for each cell's elastic energy with its periodic images, by point dipoles in an anisotropic continuum, from r²SCAN's stresses and stiffness in all three methods. Each guest is on the site that r²SCAN found lowest for it alone, of those listed as tried, and may shift in a pair. Only the lowest place of each sort is given, and another, such as a second kind of void, can lie within 0.03 eV. The host lacks only the atoms that the guests replace. No further vacancy, antisite or third guest takes part, and nothing precipitates, though any of those may lie far lower. Spins are collinear, with no spin–orbit coupling. A relaxation volume is that by which the free crystal would swell, and a moment is that in the atom's own sphere. A guest's neighbours are the host's atoms up to 0.35 Å beyond its nearest. A lone guest's offset of under 0.1 Å from its site may only be left from a shaken start.", "lab_check": "Pairs of a substitutional and an interstitial guest missed our mark against measurements. For O with Ti, V and Ta in Nb, r²SCAN binds too weakly by 0.19, 0.14 and 0.24 eV (27, 25 and 80%), so its mean error is 37% of their mean binding, where the mark was 30%. The signs and the order are right. Those measurements (Lauf and Altstetter, Acta Metall. 27, 1979) rest on a model of trapping in alloys of a few per cent. No other host, and no interstitial but O, was checked.", "known_errors": "The cell's size is probably the largest error. Going from 108 to 256 atoms moved r²SCAN's binding energy of the closest pair by 0.004 eV (2%) for Al–Al in Cu and 0.005 (10%) for Cu–Cu in Al, but by 0.08 (48%) for Ti–O in Al, whose greatest fell by 0.06 (60%). So one of under about 0.1 eV may be the cell's, even where the methods agree. Relaxing at the coarser settings can leave 0.02 eV, which is 20% of a weak binding of 0.1 eV. In five cases, denser meshes moved r²SCAN's by up to 0.024 eV (at most 14% of a case's largest), and the other two methods', with the shared correction, by up to 0.04 (at most 42%). In two, a higher cutoff with harder datasets moved them by up to 0.008 eV (5%). Those tests moved a lone guest's relaxation volume by up to 1.3 Å³ (20%). A harder search with the same potential, from another seed, found no lower pair in 6 of 6 cases. All these tests were in Al or Cu, but for one of the self-consistent mesh in Mo. Halving the smearing moves a binding energy by 0.005 eV on average (5% of a weak one), and by up to 0.025. No second code has repeated these values.", "host's_volume_per_atom_Å³": {"r²SCAN": 15.7, "PBEsol": 15.36, "RPBE": 16.04}, "lone_guests_in_r²SCAN": {"Ti": {"site": "in place of Mo", "neighbours_Å": "8 Mo at 2.75", "off_its_site_Å": 0.0, "Bader_charge": 1.21, "moment_μB": 0.0, "relaxation_volume_Å³": -0.2, "principal_elastic_dipoles_eV": [-0.3, -0.3, -0.3]}, "B": {"site": "between the sites", "other_sites_tried_eV_above_it": {"off-centre in a vacancy of Mo": 0.4}, "neighbours_Å": "2 Mo at 1.99, 4 Mo at 2.21", "Bader_charge": -1.0, "relaxation_volume_Å³": 10.0, "principal_elastic_dipoles_eV": [11.3, 11.3, 28.1]}}, "pairs": [{"distance_Å": 1.98, "binding_energy_eV": {"r²SCAN": 0.08, "PBEsol": 0.079, "RPBE": 0.025}, "of_which_the_corrections_eV": {"for_images": -0.006, "to_the_densest_mesh": -0.004}, "r²SCAN": {"shared_neighbours": 4, "change_in_relaxation_volume_Å³": -0.8, "host's_largest_move_Å": 0.41, "Ti": {"neighbours_Å": "4 Mo at 2.60, 1 Mo at 2.84, 4 Mo at 2.95", "off_its_site_Å": 0.41, "Bader_charge": 1.19}, "B": {"neighbours_Å": "1 Mo at 1.98, 4 Mo at 2.20", "Bader_charge": -1.12}}}, {"distance_Å": 2.23, "binding_energy_eV": {"r²SCAN": 0.043, "PBEsol": 0.008, "RPBE": 0.017}, "of_which_the_corrections_eV": {"for_images": 0.001, "to_the_densest_mesh": -0.003}, "r²SCAN": {"shared_neighbours": 2, "change_in_relaxation_volume_Å³": 0.3, "host's_largest_move_Å": 0.4, "Ti": {"neighbours_Å": "6 Mo at 2.76, 2 Mo at 2.97", "off_its_site_Å": 0.01, "Bader_charge": 1.27}, "B": {"neighbours_Å": "2 Mo at 1.98, 1 Mo at 2.20, 2 Mo at 2.21", "Bader_charge": -1.06}}}, {"distance_Å": 3.5, "binding_energy_eV": {"r²SCAN": 0.072, "PBEsol": 0.061, "RPBE": 0.061}, "of_which_the_corrections_eV": {"for_images": 0.001, "to_the_densest_mesh": -0.003}, "r²SCAN": {"shared_neighbours": 2, "change_in_relaxation_volume_Å³": 0.1, "host's_largest_move_Å": 0.42, "Ti": {"neighbours_Å": "6 Mo at 2.75, 2 Mo at 2.76", "off_its_site_Å": 0.02, "Bader_charge": 1.21}, "B": {"neighbours_Å": "1 Mo at 1.98, 1 Mo at 1.99, 2 Mo at 2.20, 2 Mo at 2.21", "Bader_charge": -1.01}}}, {"distance_Å": 4.81, "binding_energy_eV": {"r²SCAN": 0.098, "PBEsol": 0.084, "RPBE": 0.078}, "of_which_the_corrections_eV": {"for_images": -0.003, "to_the_densest_mesh": 0.0}, "r²SCAN": {"shared_neighbours": 1, "change_in_relaxation_volume_Å³": 0.0, "host's_largest_move_Å": 0.43, "Ti": {"neighbours_Å": "4 Mo at 2.71, 4 Mo at 2.80, 1 Mo at 2.83", "off_its_site_Å": 0.1, "Bader_charge": 1.23}, "B": {"neighbours_Å": "1 Mo at 1.98, 1 Mo at 1.99, 4 Mo at 2.21", "Bader_charge": -1.0}}}], "greatest_binding_energy_of_these_eV": {"r²SCAN": 0.098, "PBEsol": 0.084, "RPBE": 0.078}, "the_methods'_agreement": {"the_closest_form": "attracts in r²SCAN, PBEsol and RPBE", "each_method's_lowest_form": "attracts in r²SCAN, PBEsol and RPBE", "methods_that_prefer_another_form_than_r²SCAN's_by_over_0.02_eV": "none"}, "pairing_constant": {"about": "The number of pairs over the product of the lone guests' numbers, all three counted per host atom, in a dilute solution at equilibrium. It's summed over the listed forms that bind, each by its number of orientations, and has no vibrational or magnetic entropy, so it's good only to an order of magnitude at best. It's less sure where a lone guest rattles on its site, as F does in Cu, whose 24 orientations could as well count as one. The guests may not move fast enough to reach it.", "log10_at_100_°C": {"r²SCAN": 2.2, "PBEsol": 2.0, "RPBE": 1.9}, "log10_at_400_°C": {"r²SCAN": 1.7, "PBEsol": 1.6, "RPBE": 1.6}}, "atoms_near_r²SCAN's_lowest_pair_Å": "Ti 0.00 0.00 0.00; B 0.00 0.00 4.81; Mo 0.00 0.00 2.83; Mo 0.00 0.00 6.80; Mo -1.56 1.56 4.83; Mo -1.56 -1.56 4.83; Mo 1.56 -1.56 4.83; Mo 1.56 1.56 4.83; Mo 1.59 -1.59 -1.51; Mo -1.59 1.59 -1.51; Mo 1.59 1.59 -1.51; Mo -1.59 -1.59 -1.51; Mo 1.62 1.62 1.62; Mo -1.62 -1.62 1.62; Mo -1.62 1.62 1.62; Mo 1.62 -1.62 1.62; Mo 0.00 0.00 -3.07; Mo 3.16 0.00 0.07; Mo 0.00 3.16 0.07; Mo 0.00 -3.16 0.07; Mo -3.16 0.00 0.07", "doubts": ["Some of these results are doubtful; see the notes after them."], "notes_on_the_results": {"doubts": ["r²SCAN's binding energy is still +0.10 eV in the farthest form, so further shells, and the guests' periodic images, may matter too."]}, "run_times": ["a reference's energy against its size, by r²SCAN in VASP (1 atoms): 62 s on 32 vCPUs (AMD EPYC).", "a reference's energy against its size, by PBEsol in VASP (1 atoms): 46 s on 32 vCPUs (AMD EPYC).", "a reference's energy against its size, by RPBE in VASP (1 atoms): 48 s on 32 vCPUs (AMD EPYC).", "a relaxation by r²SCAN at the quick settings, in VASP, 11 runs (108 to 109 atoms): 2,053 to 8,710 s each on 32 vCPUs (AMD EPYC, Intel Xeon).", "the strained host, for its stiffness, by r²SCAN in VASP, 6 runs (1 atoms): 311 to 1,766 s each on 32 vCPUs (AMD EPYC).", "tests of the perfect cell for a distortion and a moment, by r²SCAN in VASP (108 atoms): 12,443 s on 32 vCPUs (AMD EPYC).", "a single point by r²SCAN at the final settings, and on a denser mesh with its density held, in VASP, 9 runs (108 to 109 atoms): 4,331 to 14,604 s each on 32 vCPUs (AMD EPYC, Intel Xeon).", "a search with the learned potential PET-MAD, 6 runs: 39 to 103 s each on 8 vCPUs (AMD EPYC).", "a single point by PBEsol at the final settings, in VASP, 7 runs (108 to 109 atoms): 753 to 2,321 s each on 32 vCPUs (AMD EPYC, Intel Xeon).", "a single point by RPBE at the final settings, in VASP, 7 runs (108 to 109 atoms): 889 to 2,548 s each on 32 vCPUs (AMD EPYC, Intel Xeon)."]}